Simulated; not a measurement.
{"formula": "Ti2CoIr2CuAl2", "space_group": "P-4m2", "property": "plasma frequency and Fermi velocity", "method": {"name": "r²SCAN", "program": "The DFT code and BoltzTraP2 26.3.1", "known_error": "In our tests on 28 metals, its plasma frequencies missed the measured ones by 13% in the median and were mostly too high, most of all in the magnets Fe and FeSn, at 1.7 and 2.6 times the measured."}, "notes": ["BoltzTraP2 interpolated the bands from 100 irreducible k-points. The sums over the Fermi surface are at 300 K, without spin–orbit coupling. The plasma frequency is Drude's, unscreened. All electrons are taken to have one mean free path λ, which isn't calculated. Correlations that make electrons heavier are left out.", "These are the figures of the magnetic order that is given, and can change much with that order.", "The remaining notes are on the crystal's structure and ground state.", "r²SCAN puts the magnetic metals Cr, Fe and Co too low in energy beside many of their compounds, so one that has been made can seem unstable, most of all where that element is among its competing phases.", "r²SCAN can give a metal moments that are too large, or that the real one lacks, and can choose the wrong order."], "values": {"plasma_frequency_eV": 3.52, "rms_fermi_velocity_1e5_m_per_s": 3.39, "resistivity_times_mean_free_path_1e-16_ohm_m2": 14.1, "lowest_plasma_frequency_eV": 3.41, "highest_plasma_frequency_eV": 3.57, "resistivity_times_mean_free_path_along_best_axis_1e-16_ohm_m2": 13.8, "resistivity_times_mean_free_path_along_worst_axis_1e-16_ohm_m2": 14.9}, "structure": {"cell": {"a": 4.262, "c": 6.035}, "sites": [["Ti", "2g", 0, 0.5, 0.2461], ["Co", "1a", 0, 0, 0], ["Ir", "1b", 0.5, 0.5, 0], ["Ir", "1d", 0, 0, 0.5], ["Cu", "1c", 0.5, 0.5, 0.5], ["Al", "2g", 0, 0.5, 0.7511]], "relaxed_in": "r²SCAN", "starting_structure": "a calculated one from the Open Quantum Materials Database"}, "ground_state": {"method": "r²SCAN", "program": "dft", "energy_above_hull_meV_per_atom": 4, "magnetic_order": "antiferromagnetic"}, "notes_on_the_results": {"notes": ["The plasma frequency is 3.57 eV in the ab plane and 3.41 along c, with a root mean square of 3.52. On their own k-mesh, these sums have 0.56 states per eV and atom at the Fermi level.", "The resistivity times λ is 13.8 × 10⁻¹⁶ Ω m² in the ab plane and 14.9 along c, with a harmonic mean of 14.1."]}, "run_times": {"this_property": ["r²SCAN single point with band energies, 3 runs (16 atoms, 384 k-points, spin-polarised): from 46 s (bands at 45 k-points) to 92 s (bands at 320 k-points) on 16 vCPUs (AMD EPYC), summing to 3.2 min.", "BoltzTraP2, band interpolation and Boltzmann transport, 2 runs (16 atoms, 12 bands): 6 s (45 irreducible k-points) and 7 s (100 irreducible k-points) on 4 vCPUs (AMD EPYC).", "Together these used 52 vCPU-minutes."]}}